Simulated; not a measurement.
{"formula": "Y2ZnSe4", "space_group": "Fd-3m", "property": "Seebeck coefficient against doping and temperature", "of": {"carriers": "holes"}, "method": {"name": "Boltzmann equation at a constant relaxation time, on HSE06's bands with spin–orbit coupling, as our own script fitted them to its levels and r²SCAN's", "program": "The DFT code and BoltzTraP2 26.3.1", "known_error": "In our tests on 16 doped crystals with gaps under 1 eV in r²SCAN, it missed 66 measured coefficients by 20 μV/K in the median, and nine in ten by under 70."}, "notes": ["BoltzTraP2 interpolated the bands from 27 k-points that symmetry leaves distinct, and misses further points near the edges by about 1 meV.", "Each mass is that of one parabolic band with as many holes and the same conductivity or Seebeck coefficient. Those are of the holes alone, and count the undoped crystal's own among them.", "While one sign of carrier conducts, the coefficient depends on how the relaxation time changes with energy, and not on its length. The second set of values has scattering in proportion to the density of states, which in doped crystals missed measurements by more, nearly always falling short, and sometimes had the wrong sign.", "The highest power factor is sought among the dopings of 10¹⁷ to 10²¹ per cm³ that give the coefficient the carriers' own sign, and leave the Fermi level within 0.5 eV of the gap.", "Doping only moves the Fermi level in the static crystal's bands, which is crude at 10²¹ per cm³. Phonon drag and polarons are left out, and whether the crystal can be so doped or so heated isn't calculated.", "The remaining notes are on the crystal's structure and ground state.", "A real form can lie above another if it is made at high pressure or temperature. DFT can also misrank two forms, as r²SCAN puts rutile above anatase, and hcp Co above bcc."], "caution": "Some of these results are doubtful; see the notes after them.", "values": {"net_doping_per_cm3": [1e+18, 1e+19, 1e+20, 1e+21], "seebeck_coefficient_microvolt_per_K": {"300 K": [494, 298, 124, 34], "600 K": [586, 389, 201, 68], "900 K": [565, 445, 253, 98]}, "seebeck_coefficient_with_scattering_by_density_of_states_microvolt_per_K": {"300 K": [440, 247, 85, 4], "600 K": [529, 333, 148, 17], "900 K": [104, 375, 191, 36]}, "conductivity_over_relaxation_time_1e18_per_ohm_m_s": {"300 K": [0.041, 0.4, 3.9, 29], "600 K": [0.037, 0.37, 3.6, 28], "900 K": [0.037, 0.34, 3.3, 26]}, "undoped_seebeck_coefficient_microvolt_per_K": {"600 K": -391, "900 K": -269}, "undoped_seebeck_coefficient_with_scattering_by_density_of_states_microvolt_per_K": {"600 K": -754, "900 K": -516}, "undoped_conductivity_over_relaxation_time_1e18_per_ohm_m_s": {"600 K": 0.00057, "900 K": 0.019}, "undoped_carriers_of_each_sign_per_cm3": {"600 K": 3700000000000000.0, "900 K": 1.4e+17}, "fermi_level_below_the_valence_band_top_eV": {"300 K": [-0.08, -0.02, 0.07, 0.3], "600 K": [-0.22, -0.1, 0.03, 0.29], "900 K": [-0.39, -0.21, -0.02, 0.27]}, "conductivity_mass_in_electron_masses": {"300 K": [0.69, 0.7, 0.73, 0.97], "600 K": [0.75, 0.76, 0.78, 1.0], "900 K": [0.83, 0.83, 0.85, 1.1]}, "seebeck_mass_in_electron_masses": {"300 K": [1.0, 1.0, 1.0, 1.1], "600 K": [1.0, 1.0, 1.0, 1.2], "900 K": [1.1, 1.1, 1.1, 1.2]}, "highest_power_factor_over_relaxation_time_1e10_W_per_m_K2_s": {"300 K": 6.0, "600 K": 16, "900 K": 28}, "doping_at_that_power_factor_per_cm3": {"300 K": 8e+19, "600 K": 2e+20, "900 K": 4e+20}, "seebeck_coefficient_at_that_power_factor_microvolt_per_K": {"300 K": 136, "600 K": 138, "900 K": 144}, "gap_of_these_bands_eV": 0.91}, "structure": {"origin_choice": 2, "cell": {"a": 11.412}, "sites": [["Y", "16c", 0, 0, 0], ["Zn", "8b", 0.375, 0.375, 0.375], ["Se", "32e", 0.2492, 0.2492, 0.2492]], "relaxed_in": "r²SCAN+rVV10", "starting_structure": "a calculated one from the Materials Project"}, "ground_state": {"method": "r²SCAN+rVV10", "program": "dft", "energy_above_hull_meV_per_atom": 47, "magnetic_order": "none"}, "notes_on_the_results": {"notes": ["The bands are r²SCAN's, corrected by a fit to HSE06's own levels at 29 k-points. Near the edges the fit misses a point that is left out of it by about 1 meV, on average.", "The bands have a gap of 0.91 eV, against a gap of 0.51 eV in r²SCAN with spin–orbit coupling. HSE06 was made self-consistent on a thin k-mesh, which can widen a narrow gap by about 0.05 eV.", "Within 0.3 eV of their top, the valence bands have maxima at Γ (one valley, shared by 2 bands).", "The undoped crystal's own electrons and holes change the coefficient by 10 μV/K or more up to 10¹⁸ per cm³ at 900 K, and the second set's often at heavier doping and lower temperature too. Those values hang on the gap, and on giving electrons and holes the same relaxation time.", "The undoped values hang on the gap, and the coefficient above all on the assumption that electrons and holes have the same relaxation time. At 600 K they hold only for a perfect crystal, since a real one's defects can outnumber so few carriers. At 300 K the gap is too wide for the sums to give them.", "The remaining notes are on the crystal's structure and ground state.", "Another structure of this formula, one built by analogy with a form of Y₂ZnS₄, in space group Pnma, lies 24 meV per atom below the crystal.", "At its size, the gap in r²SCAN+rVV10 is typically 20 to 40% too narrow, by our tests, and can be under half the real one."]}, "run_times": {"this_property": ["r²SCAN single point, 2 runs (14 atoms): 7 s (3×3×3 k-mesh) and 12 s (5×5×5 k-mesh) on 4 vCPUs (AMD EPYC).", "r²SCAN single point with band energies, 2 runs (14 atoms, 4×4×4 k-mesh): 11 s (bands at 2 k-points) and 21 s (bands at 32 k-points) on 4 vCPUs (AMD EPYC).", "r²SCAN+SOC single point with band energies, 4 runs (14 atoms, 4×4×4 k-mesh): from 11 s (bands at 3 k-points) to 27 s (bands at 31 k-points) on 16 vCPUs (AMD EPYC), summing to 73 s.", "Gaussian-process model of a hybrid's correction to the bands, 3 runs: 1 to 2 s each on 4 vCPUs (AMD EPYC), summing to 4 s.", "HSE06+SOC single point with band energies, 3 runs (14 atoms, 2×2×2 k-mesh, light settings): from 67 s to 78 s (both of those: bands at 9 k-points) on 32 vCPUs (AMD EPYC), summing to 3.5 min.", "BoltzTraP2, band interpolation and Boltzmann transport (14 atoms, 6 bands, 27 irreducible k-points): 4 s on 4 vCPUs (AMD EPYC).", "BoltzTraP2, band interpolation and search for valleys (14 atoms, 6 bands, 27 irreducible k-points): 3 s on 4 vCPUs (AMD EPYC).", "Together these used 2.3 vCPU-hours."]}}